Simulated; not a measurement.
{"formula": "BaIn2O4", "space_group": "P2_1/c", "property": "the gap, split-off energies, and Rashba and valley splittings of an insulator", "method": {"name": "a study of the band edges with spin–orbit coupling, starting from the crystal as relaxed in r²SCAN", "program": "dft", "settings": {"functional": "r2SCAN"}, "run_in": "r²SCAN with spin–orbit coupling", "as_run": ["The DFT code calculated the crystal again in r²SCAN with spin–orbit coupling, self-consistently and with no atom moved."], "in_general": "The DFT code finds the band edges self-consistently with spin–orbit coupling, on the ground state's structure. A Rashba or other linear coefficient is half the slope at which the spins' branches part, from where time reversal joins them. In r²SCAN, split-off energies lie typically 5% under the measurements in Carrier and Wei (arXiv:cond-mat/0403409). One giant Rashba splitting matches Sakano's photoemission (arXiv:1205.3005). The gaps are too narrow. The DFT code gives the levels and spins. Our own scripts take their differences and slopes, and take the crystal field out of a split-off energy by Hopfield's model."}, "notes": ["The DFT code calculated the crystal again in r²SCAN with spin–orbit coupling, self-consistently and with no atom moved.", "The crystal has an inversion, which with time reversal keeps every level twofold, so no band's spins are split."], "values": {"band_gap_with_spin–orbit_coupling_in_r²SCAN_in_eV": 1.86, "split-off_energy_of_the_valence_edge_in_r²SCAN_in_eV": null, "spin_splitting_at_the_valence_edge_in_r²SCAN_in_meV": 0, "linear_coefficient_of_the_valence_edge's_spin_splitting_in_r²SCAN_in_eV_Å": 0, "share_of_Rashba's_pattern_in_the_valence_edge's_spins_in_r²SCAN_in_%": 0, "share_of_the_valence_edge's_spins_on_one_axis_in_r²SCAN_in_%": null, "overall_share_of_the_valence_edge's_spins_on_one_axis_in_r²SCAN_in_%": null, "split-off_energy_of_the_conduction_edge_in_r²SCAN_in_eV": null, "spin_splitting_at_the_conduction_edge_in_r²SCAN_in_meV": 0, "linear_coefficient_of_the_conduction_edge's_spin_splitting_in_r²SCAN_in_eV_Å": 0, "share_of_Rashba's_pattern_in_the_conduction_edge's_spins_in_r²SCAN_in_%": 0, "share_of_the_conduction_edge's_spins_on_one_axis_in_r²SCAN_in_%": null, "overall_share_of_the_conduction_edge's_spins_on_one_axis_in_r²SCAN_in_%": null, "valley_splitting_of_the_valence_edge_in_r²SCAN_in_meV": 0}, "structure": {"cell": {"a": 10.424, "b": 5.847, "c": 14.478, "beta": 110.06}, "sites": [["Ba", "4e", 0.0799, 0.2438, 0.4384], ["Ba", "4e", 0.2461, 0.7436, 0.3092], ["In", "4e", 0.0821, 0.2433, 0.1864], ["In", "4e", 0.2729, 0.7496, 0.5701], ["In", "4e", 0.3784, 0.2457, 0.6929], ["In", "4e", 0.4445, 0.2462, 0.4462], ["O", "4e", 0.0089, 0.0175, 0.2677], ["O", "4e", 0.0914, 0.6948, 0.4463], ["O", "4e", 0.1881, 0.0419, 0.6149], ["O", "4e", 0.2155, 0.5069, 0.6543], ["O", "4e", 0.2833, 0.2025, 0.8168], ["O", "4e", 0.367, 0.5755, 0.9803], ["O", "4e", 0.419, 0.0523, 0.065], ["O", "4e", 0.4614, 0.5958, 0.1917]], "relaxed_in": "r²SCAN", "starting_structure": "a calculated one from the Materials Project"}, "notes_on_the_results": {"notes": ["Band gap with the coupling: 1.86 eV, direct, at Γ, against 1.86 eV without it.", "Without the coupling, neither edge is a threefold level that lies clear of the other bands, so no split-off energy is given."]}, "run_times": {"this_calculation": ["r²SCAN+SOC single point with band energies (56 atoms, 12 k-points, with a search for the band edges over many further k-points): 66 s on 16 vCPUs (AMD EPYC)."]}}